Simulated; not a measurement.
{"formula": "KNaCuCl3", "space_group": "Cmcm", "property": "electric field gradients and quadrupole couplings", "method": {"name": "r²SCAN", "program": "dft", "known_error": "In our tests on 74 crystals, 83 quadrupole couplings of various elements lay typically 10% from the measured ones, and within 25% four times in five, though small ones can be far off."}, "notes": ["The gradients are for atoms at rest. Vzz is the tensor's principal value of largest size. A coupling is the size of eQVzz/h, for the isotope's tabulated quadrupole moment Q (Stone, IAEA, INDC(NDS)-0833, 2021). A site's number counts its element's sites in the structure's order.", "The remaining notes are on the crystal's structure and ground state.", "r²SCAN binds monovalent Cu in halides too weakly against divalent Cu and the metal, by 0.3 to 0.5 eV for each Cu atom in our tests against measurement. So it makes the real CuCl, CuBr and CuI unstable, and halides with less Cu too stable.", "r²SCAN puts Cu's and Ag's filled d levels too high, so such a compound's gap is typically 1 to 2 eV too narrow, and can close."], "caution": "Some of these results are doubtful; see the notes after them.", "values": {"sites": {"K": {"Vzz_1e21_V_per_m2": -0.147, "asymmetry": 0.86, "isotope": "39K", "quadrupole_coupling_size_MHz": 0.214, "highest_NQR_line_MHz": 0.119}, "Na": {"Vzz_1e21_V_per_m2": 0.156, "asymmetry": 0.43, "isotope": "23Na", "quadrupole_coupling_size_MHz": 0.392, "highest_NQR_line_MHz": 0.202}, "Cu": {"Vzz_1e21_V_per_m2": -2.73, "asymmetry": 0.34, "Vzz_axis": "along c", "isotope": "63Cu", "quadrupole_coupling_size_MHz": 14.5, "highest_NQR_line_MHz": 7.39}, "Cl1": {"Vzz_1e21_V_per_m2": 6.7, "asymmetry": 0.73, "isotope": "35Cl", "quadrupole_coupling_size_MHz": 13.2, "highest_NQR_line_MHz": 7.17}, "Cl2": {"Vzz_1e21_V_per_m2": 6.54, "asymmetry": 0.11, "isotope": "35Cl", "quadrupole_coupling_size_MHz": 12.9, "highest_NQR_line_MHz": 6.47}}}, "structure": {"cell": {"a": 4, "b": 13.457, "c": 10.5}, "sites": [["K", "4c", 0, 0.2548, 0.25], ["Na", "4a", 0, 0, 0], ["Cu", "4c", 0, 0.5364, 0.25], ["Cl", "4c", 0, 0.9383, 0.25], ["Cl", "8f", 0, 0.367, 0.5697]], "relaxed_in": "r²SCAN", "starting_structure": "a calculated one from the Alexandria database"}, "ground_state": {"method": "r²SCAN", "program": "dft", "energy_above_hull_meV_per_atom": 17, "magnetic_order": "none"}, "notes_on_the_results": {"notes": ["By Löwdin's projections, Cu's d orbitals hold 9.91 electrons, and dxy + dx²−y² − (dxz + dyz)/2 − dz² is 0.00, with z along the axis of Vzz. These counts move charge from anions to cations, so they compare only between sites with like neighbours, and to about 0.03 electron. A positive imbalance makes Vzz more positive, but uneven p orbitals, which aren't counted, often outweigh it.", "Where the asymmetry is near 1, Vzz's sign and axis say little."]}, "run_times": {"this_property": ["r²SCAN single point with electric field gradients (12 atoms, 144 k-points): 13 s on 4 vCPUs (AMD EPYC).", "r²SCAN single point (12 atoms, 144 k-points): 16 s on 4 vCPUs (AMD EPYC).", "Together these used 1.9 vCPU-minutes."]}}